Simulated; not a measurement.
{"formula": "PbTi3O7", "space_group": "P2_1/m", "property": "point defect", "of": {"defect": "N on O's site", "site": ["O", "2e", 0.3556, 0.25, 0.4788]}, "method": {"name": "r²SCAN supercell at one k-point, searched from several starting structures in PBEsol, corrected for its size, and set against HSE06's band edges", "program": "VASP 6.6.1, with our DFT code for the band edges and the permittivity, and pydefect 0.10.1 for the correction", "known_error": "Twenty-four acceptors' levels were 0.26 eV from measured ones on average, and mostly too deep, and localised holes were up to 0.8 eV too deep; formation energies were 0.5 eV off for Schottky and Frenkel pairs, nearly all in halides, and a like calculation of neutral oxygen vacancies was 0.8 eV off."}, "notes": ["N₂ and O₂ are taken as no richer than at 1000 K and 1 bar, and all else is at 0 K.", "Its structure at a charge of +1 isn't described here, and may differ by bonds that are broken or made. Only the nearest neighbours are listed, so longer bonds may be left out. In such a compound of Pb and Ti, HSE06's gap may be too wide as well as too narrow, and the levels' depths err with it. The edges' error also passes into the formation energies of charged states, and of those with a shallow or localised carrier.", "The remaining notes are on the crystal's structure and ground state.", "The gap in r²SCAN is typically 20 to 30% too narrow, by our tests."], "caution": "Some of these results are doubtful; see the notes after them.", "values": {"host_band_gap_eV": 3.31, "stable_charges": null, "transition_levels": [{"charges": "+2/+1", "above_valence_band_eV": null, "below_conduction_band_eV": null}, {"charges": "+1/0", "above_valence_band_eV": null, "below_conduction_band_eV": null}, {"charges": "0/-1", "above_valence_band_eV": null, "below_conduction_band_eV": null}], "formation_energy_with_fermi_level_at_valence_band_top_eV": {"+2": 2.44, "+1": null, "0": null, "-1": 3.67}, "formation_energy_with_fermi_level_in_mid_gap_eV": 2.02, "growth_for_these_energies": {"favours_the_defect": "most", "chemical_potentials_from_elements_at_0_K_eV": {"N": -1.03, "O": -2.83}, "in_equilibrium_with": ["N₂ gas at 1000 K and 1 bar", "elemental Pb", "solid TiO₂ from the Materials Project"]}, "unpaired_electrons": {"+2": 1, "+1": 0, "0": 1, "-1": 0}}, "structure": {"cell": {"a": 6.608, "b": 3.805, "c": 10.756, "beta": 98.2}, "sites": [["Pb", "2e", 0.0043, 0.25, 0.1503], ["Ti", "2e", 0.2537, 0.25, 0.6553], ["Ti", "2e", 0.5516, 0.25, 0.8986], ["Ti", "2e", 0.6942, 0.25, 0.5653], ["O", "2e", 0.2505, 0.25, 0.8237], ["O", "2e", 0.3556, 0.25, 0.4788], ["O", "2e", 0.4739, 0.25, 0.0732], ["O", "2e", 0.566, 0.25, 0.7143], ["O", "2e", 0.7444, 0.25, 0.383], ["O", "2e", 0.8324, 0.25, 0.9443], ["O", "2e", 0.9552, 0.25, 0.6291]], "relaxed_in": "r²SCAN", "starting_structure": "a calculated one from the Materials Project"}, "ground_state": {"method": "r²SCAN", "program": "our DFT code", "energy_above_hull_meV_per_atom": 0, "magnetic_order": "none"}, "notes_on_the_results": {"notes": ["Charges from +3 to −1 were calculated, in a supercell of 88 atoms whose images lie 10.1 Å apart. There, at one mean-value k-point, away from Γ, VASP relaxed 15 defect structures with PBEsol, and then, with r²SCAN, the best at each charge that the defect held. A relaxation stops, often at its first step in the second functional, once it is predicted to gain under 4 meV more in the first or 8 meV in the second, and that gain is counted. One that runs out of steps may have up to 50 meV left. The size correction (after Kumagai and Oba) uses a static permittivity of 32 to 65 by axis. Of three sites it is on the one that is lowest at a charge of −1, by 0.14 and 0.52 eV in PBEsol. Its other charges were started only there, and on another site its levels may differ. Of the seven sites that O has, only three were calculated.", "Aligned by the mean electrostatic potential, HSE06's valence-band top lies 0.42 eV below r²SCAN's, and its conduction-band bottom 0.55 eV above r²SCAN's, whose gap is 2.35 eV with the supercell's settings. These values leave out spin–orbit coupling, which hardly changes the ground state's gap. Unless it is said below, a deep level stays put while those edges move, so its depth changes by that edge's shift.", "The charges' crossing (+2/−1) lies 0.41 eV above the valence-band top.", "At a charge of −1, it has 4 Ti at 1.93 to 2.21 Å, where O had 4 Ti at 1.98 to 2.30 Å. At a charge of +2, with one unpaired electron and 81% of the atoms' spin on one N and one O, it has 1 O at 1.37 Å and 1 Ti at 2.03 Å, where O had 4 Ti at 1.98 to 2.30 Å (of which 3 Ti are now 2.31 to 2.57 Å away), and lies 0.4 Å off the site, and one O atom has moved 1.0 Å towards the defect's site. At a charge of 0 the defect has the localised hole. 30% of its orbital is on one Pb, with 40% in all on four O nearby. The Pb's 5 bonds to O, of 2.33 to 2.57 Å, shorten by 0.13 Å. The Pb moves 0.19 Å relative to those neighbours.", "The following capture's numbers are only for information, and aren't settled, since the energy of one of its two charges isn't. At a charge of 0 the defect can capture an electron from the conduction-band bottom, which frees 2.85 eV. The atoms then move, by 2.9 amu^½ Å in mass-weighted distance, and give 0.77 eV to phonons, so the emission peaks at 2.08 eV. Of that relaxation, 0.24 eV is the correction for the cell's size, mostly for the ions' polarisation beyond it. The motion and its forces are only those within the cell. By the forces that set off that motion, the phonons' mean energy is 60 meV, and so the Huang–Rhys factor is 13. That makes the band 0.51 eV wide at half its height in the cold, and 0.56 eV at 300 K. The two states' parabolas cross 1.4 eV up, which is the classical barrier to capture without light. Any error in HSE06's gap passes into these energies.", "These further numbers aren't settled. A state at a charge of +3 isn't counted, since this method can't put a further, loosely held hole on the same footing as the trapped first one. If it is counted, then by r²SCAN's own states, at +3, +2, +1 and −1, without the trapped one, (+3/−1) lies 0.62 eV above the valence-band top.", "The closed shell at a charge of +1 came out unstable beside a stable open one, from whose structure it wasn't started. So a lower form or spin of it may have been missed, and its energy and levels aren't settled. A hole traps itself beside it by 0.46 eV, and in the perfect crystal by 0.41 eV, so the defect hardly binds it, and the energy and levels at a charge of 0 aren't counted.", "These numbers aren't settled, and are only for information. The charges that came out stable are +2, 0 and −1. With the Fermi level at the valence-band top, the formation energy came out at 3.31 eV at a charge of +1 and 3.21 eV at 0. A localised carrier's energy is from an orbital of the distorted cell without it, and moves with its band edge from r²SCAN to HSE06. Counted from the valence-band top, the runs put the level (+2/0) at 0.39 eV and the level (0/−1) at 0.46 eV."]}, "run_times": {"this_property": ["Our DFT code, r²SCAN single point (22 atoms, 36 k-points): 9 s on 4 vCPUs (AMD EPYC).", "Our DFT code, HSE06 single point with band energies (22 atoms, 36 k-points, bands at 5 k-points): 2.2 min on 16 vCPUs (AMD EPYC).", "Our DFT code, r²SCAN single point with band energies (22 atoms, 80 k-points, bands at 4 k-points): 13 s on 4 vCPUs (AMD EPYC).", "Our DFT code, r²SCAN DFPT Γ-point phonons, permittivity and Born charges with their ground state (22 atoms, 60 k-points, further k-points of its own for the field's response): 64 s on 16 vCPUs (AMD EPYC).", "pydefect, finite-size charge corrections, 23 runs: 2 to 4 s each on 4 vCPUs, summing to 60 s.", "Its runs, timed or not, include those on the perfect crystal, and any on an element, but not those behind its hull of competing phases."]}}